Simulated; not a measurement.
{"formula": "ErZnTl", "space_group": "P6_3/mmc", "property": "optical response and colour of a metal", "method": {"name": "r²SCAN", "program": "our DFT code", "known_error": "In our tests on 21 metals, its reflectance near 633 nm missed the measured one by 4 percentage points in the median, but by 19 to 28 in copper, TiN and AuAl₂, and in an earlier test by 38 in VN."}, "notes": ["The spectrum is that of independent particles, without local fields or spin–orbit coupling. The free electrons' damping isn't calculated, but taken as 0.1 eV. The transitions between bands are smeared by 0.1 eV, and their lifetimes, which would smooth peaks and dips, are left out.", "A reflectance is a flat surface's at normal incidence, and the colour is that of its mirror reflection in daylight. They and ε are means over polarisations. The film is free-standing and has that mean ε, and the sunlight is AM1.5G. The sphere is far smaller than the wavelength, and a value for a range is a mean over photon energy. The dip is the lowest clear local minimum from 390 to 750 nm, and its place is only rough.", "The 4f electrons of Er are held in the core, so every transition from or to them is missing.", "The lowest plasmon is taken as the first energy at which ε₁ rises through zero with an ε₂ under 2, or under 5 if that zero is sharp. The strongest peak of energy loss can lie far higher. Over 8 eV ε₁ often grazes zero, so the plasmon can be many eV wide, and another zero could have counted. Its energy hasn't been tested against measurement.", "The remaining notes are on the crystal's structure and ground state.", "A real form can lie above another if it is made at high pressure or temperature. DFT can also misrank two forms, as r²SCAN puts rutile above anatase, and hcp Co above bcc.", "Er is calculated as trivalent, with its 4f electrons held in the core, so their moment and levels are left out. Its PAW file is pslibrary's, regenerated with an added f projector that was set by agreement with VASP.", "The ground state's values with spin–orbit coupling are our DFT code's without it, plus the changes that VASP finds in r²SCAN, since our DFT code can't add it with our PAW files that hold 4f electrons in the core."], "caution": "The crystal's structure or ground state is in some doubt; see the notes after the results.", "structure": {"cell": {"a": 4.612, "c": 7.232}, "sites": [["Er", "2a", 0, 0, 0], ["Zn", "2c", "1/3", "2/3", 0.25], ["Tl", "2d", "1/3", "2/3", 0.75]], "relaxed_in": "r²SCAN", "starting_structure": "a calculated one from the Materials Project"}, "values": {"unscreened_plasma_energy_of_free_electrons_eV": 3.93, "least_unscreened_plasma_energy_over_polarisations_eV": 2.8, "polarisation_of_plasmon_and_onset": "across c", "lowest_plasmon_eV": 11.97, "interband_onset_eV": null, "reflectance_percent": {"450 nm": 50, "550 nm": 48, "633 nm": 55, "650 nm": 57}, "permittivity_at_633_nm": {"ε1": -3.8, "ε2": 18}, "dip_in_reflectance": {"wavelength_nm": 510, "reflectance_percent": 47}, "interband_ε2": {"0.5 eV": 79, "0.75 eV": 48, "1 eV": 20, "1.25 eV": 23, "1.5 eV": 23, "2 eV": 16, "3 eV": 14, "5 eV": 7.6}, "plasmonic_quality_−ε1/ε2_at_633_nm": 0.22, "colour_CIELAB": {"L*": 75, "a*": 6, "b*": -1, "C*": 6}, "sunlight_absorbed_by_an_opaque_piece_percent": 42, "daylight_through_a_10_nm_film_percent": 29, "width_of_hyperbolic_range_eV": 0.16, "absorption_of_a_small_sphere_in_water_um2_per_um3": {"400 to 700 nm": 16, "700 to 1350 nm": 5.5}, "mean_interband_ε2_from_800_to_2500_nm": 38}, "ground_state": {"method": "r²SCAN", "program": "our DFT code", "energy_above_hull_meV_per_atom": 60, "magnetic_order_without_4f_moments": "none"}, "notes_on_the_results": {"notes": ["The free electrons' plasma energy is 3.93 eV (4.4 across c and 2.8 along c). The plasmon is given for light polarised across c, where the crystal conducts best. That polarisation's ε₁ first rises through zero at 1.00 eV, but with an ε₂ of 12 that is too damped to count as a plasmon. The lowest zero that is sharp, or has little loss, is the plasmon at 11.97 eV.", "Up to 8 eV, the mean ε₂ of the transitions between bands has local peaks of 94 at 0.6 eV and 16 at 4.0 eV. For light polarised across c, the ε₂ of the transitions between bands is already over 1 at 0.3 eV, the lowest energy that is looked at, so no onset is given. A clear window, in which it stays under 1 just above the plasmon, is looked for only where the plasmon lies under 5 eV.", "At 633 nm, by axis, ε is −4.7 + 21i across c and −2.1 + 11i along c. Depending on the polarisation, it reflects 59% across c and 48% along c, a contrast of 11 points.", "The absorption of a small sphere of it in water has no strong, clear peak between 0.5 and 5 eV, but rises to 64 μm² per μm³ by 5 eV. The sphere's plasmon needs ε₁ near −3.5 and a small ε₂.", "From 0.31 eV to 0.47 eV the crystal is hyperbolic: ε₁ is negative for one polarisation and positive for another, and in both larger in size than ε₂. The loss matters least at 0.36 eV, where ε is −123 + 103i across c and 86 + 60i along c. Its lower end is set by the positive ε₁, and just beyond it ε is 52 + 57i along c. Its upper end is set by the positive ε₁, and just beyond it ε is 129 + 130i along c.", "The remaining notes are on the crystal's structure and ground state.", "The crystal lies 60 meV per atom above another structure of this formula, one built by analogy with a form of ErZnGa, in space group P6_3mc."]}, "run_times": {"this_property": ["Our DFT code, r²SCAN single point with independent-particle optics (6 atoms, 600 k-points, 49 empty bands): 12 min on 4 vCPUs (AMD EPYC)."]}}